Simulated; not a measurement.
{"layers_of": "CH3", "formula": "CH3", "series": "Only the coverage changes.", "face": "Ir(111)", "about": "Part of a network of reactions for the thermal atomic layer deposition of Ir on itself. The slab was cut from the crystal at rev-vdW-DF2's lattice (a = 3.859 Å), and is 11.1 Å thick, with its lowest 67% of atoms held. In rev-vdW-DF2's tests of this slab with Cl, CO and an adatom, a finer k-mesh than the energies' moved an energy of adsorption by up to 0.02 eV (1.0%), a wider cell (where the site was the same) by 0.05 eV (2.3%), and more held layers by 0.06 eV (2.9%), where the percentages are of those energies' mean size.", "method": "Plane-wave PAW DFT in our DFT code. rev-vdW-DF2 made the structures and vibrations, from starts that learned potentials proposed, and r²SCAN+rVV10, optB88-vdW and RPBE are single points on those structures. optB88-vdW is close kin to rev-vdW-DF2, so their agreement shows little. RPBE has no dispersion, so it binds large fragments too weakly, to the slab and to each other. A star marks what is adsorbed. Energies are electronic, with no zero-point energy unless they say so. PET-MAD ran with D3 dispersion. The slab is Ir96, with its lowest 64 atoms held, in a cell of 1.03 nm² by 27.5 Å, with a dipole correction. Its k-mesh is 2×2 shifted for structures and 3×3 shifted for energies, which are extrapolated from a Gaussian smearing of 0.2 eV. Each energy had a search for lower electronic states. rev-vdW-DF2's also tested for a magnet, and the other methods have spin only where it found one. Each layer is the lowest that was found with every copy whole and touching the slab, and with no atom of the slab over about 1.8 Å from its site. It has to repeat with the cell, so an order that doesn't fit is missed. Copies may not come within bonding distance, of about 1.25 single bonds, except by metal, Si or B atoms, or as bare P. Nothing here tests a layer against breaking up, or against a compound of the film.", "known_errors": ["Against 9 binding energies of H, O and small molecules on Ru, Rh and Ir, derived from measurements, the mean absolute error was 0.33 eV (29% of the mean size) in rev-vdW-DF2, 0.49 (43%) in r²SCAN+rVV10, 0.33 (29%) in optB88-vdW and 0.29 (25%) in RPBE. In rev-vdW-DF2, all of them were too strong. RPBE's error is mostly that of NH₃ and two alkanes, which it binds too weakly or not at all. In rev-vdW-DF2, 7 differences between them of over 0.2 eV (0.61 on average) were 25% off, and 100% had the right sign. So rev-vdW-DF2 missed our pass mark (0.2 eV and 25%, with differences under 50% off and 85% right in sign). Trends between faces are barely tested. No measured case had a halogen, a precursor or a large ligand, or was on Mo or a compound.", "Against the 7 densest layers seen in vacuum on Ru and Rh, the mean absolute error was 0.10 of a layer (17% of the mean size) in rev-vdW-DF2, 0.14 (23%) in r²SCAN+rVV10, 0.10 (17%) in optB88-vdW and 0.08 (14%) in RPBE. Ours end where one more molecule binds by under 30 kT, partly at assumed temperatures, and Cl's and Br's were 56% and 31% too dense in rev-vdW-DF2, though slow sticking may limit the measured ones. Against 2 measured falls of binding with coverage on Ru, the mean absolute error was 0.18 eV (41% of the mean size) in rev-vdW-DF2, 0.15 (34%) in r²SCAN+rVV10, 0.18 (40%) in optB88-vdW and 0.07 (16%) in RPBE. So rev-vdW-DF2 met our pass mark (20% in the layers, and 0.2 eV and 50% in the falls). No measured case was of a large ligand, or on Mo or a compound.", "For 42 random fragments and faces, a search twice as long from another seed differed by 0.010 eV a copy on average over 216 counts (4% of their mean change with coverage), and 0.24 at worst, where no atom of the slab had moved by over 0.8 Å. Where one had, it was 0.037 eV a copy on average over 69 counts (11% of their mean change with coverage), and 0.23 at worst.", "In 54 random cases with no spin in the narrower cells, VASP's r²SCAN+rVV10 gave the changes in a copy's mean energy with coverage within 0.011 eV of this program's on average (2.4% of their mean size), and 0.05 eV at worst."], "search": "At each count the learned potential PET-MAD began 80 to 96 relaxations, of ordered and random arrangements and of changes to the lowest. Another learned potential also ranked the lowest, with short anneals. DFT relaxed up to 4 of each count, and a lower one may exist.", "reaction": "CH3(g) → CH3*", "how_to_read": "A further copy's energy is the mean for those added since the row before. Structures have z from the clean slab's highest atom, and leave out H. Distances between copies leave out H. Only the last listed copy vibrates, with everything else still, and it needn't be a typical one.", "clean_face_in_rev-vdW-DF2": {"sides_Å": [[10.91, 0.0], [-5.46, 9.45]], "repeats_of_its_smallest_cell": 16, "work_function_eV": 5.75, "highest_atoms_Å": "Ir 0.00 0.00 -2.18; Ir -1.36 2.36 -2.18; Ir -2.72 4.72 -2.18; Ir -4.09 7.09 -2.18; Ir 2.73 0.00 -2.18; Ir 1.37 2.36 -2.18; Ir 0.00 4.72 -2.18; Ir -1.36 7.09 -2.18; Ir 5.46 0.00 -2.18; Ir 4.10 2.36 -2.18; Ir 2.73 4.72 -2.18; Ir 1.37 7.09 -2.18; Ir 8.19 0.00 -2.18; Ir 6.83 2.36 -2.18; Ir 5.46 4.72 -2.18; Ir 4.10 7.09 -2.18; Ir 0.01 1.57 0.00; Ir -1.35 3.93 0.00; Ir -2.72 6.29 0.00; Ir -4.08 8.66 0.00; Ir 2.74 1.57 0.00; Ir 1.38 3.93 0.00; Ir 0.01 6.29 0.00; Ir -1.35 8.66 0.00; Ir 5.47 1.57 0.00; Ir 4.11 3.93 0.00; Ir 2.74 6.29 0.00; Ir 1.38 8.66 0.00; Ir 8.20 1.57 0.00; Ir 6.83 3.93 0.00; Ir 5.47 6.29 0.00; Ir 4.11 8.66 0.00"}, "layers": [{"copies": 1, "per_nm²": 1.0, "each_further_copy_eV": {"rev-vdW-DF2": -2.22, "r²SCAN+rVV10": -2.16, "optB88-vdW": -2.19, "RPBE": -1.69, "range": "0.53 eV, 26% of their mean size (0.06 eV without RPBE)", "signs": "agree"}, "in_rev-vdW-DF2": {"copies_by_their_bonds": {"C to 1 Ir": 1}, "bonds_to_the_slab_Å": {"C–Ir": "2.12"}, "mean_bader_charge_e": -0.1, "work_function_eV": 5.55, "largest_move_of_a_slab_atom_Å": 0.13, "the_last_copy's_wavenumbers_cm-1": "58 113 116 476 744 746 1176 1384 1386 2936 3026 3028", "structure_Å": "C 5.48 6.29 2.25"}}, {"copies": 4, "per_nm²": 3.9, "each_further_copy_eV": {"rev-vdW-DF2": -2.21, "r²SCAN+rVV10": -2.13, "optB88-vdW": -2.19, "RPBE": -1.67, "range": "0.54 eV, 26% of their mean size (0.08 eV without RPBE)", "signs": "agree"}, "mean_of_all_copies_eV": {"rev-vdW-DF2": -2.21, "r²SCAN+rVV10": -2.14, "optB88-vdW": -2.19, "RPBE": -1.68}, "in_rev-vdW-DF2": {"copies_by_their_bonds": {"C to 1 Ir": 4}, "bonds_to_the_slab_Å": {"C–Ir": "2.12"}, "to_the_nearest_other_copy_Å": "4.73", "mean_bader_charge_e": -0.12, "work_function_eV": 5.13, "largest_move_of_a_slab_atom_Å": 0.14, "the_last_copy's_wavenumbers_cm-1": "67 112 119 480 744 746 1173 1386 1387 2927 3016 3017", "structure_Å": "C 2.76 6.28 2.26; C 0.03 1.56 2.26; C -1.33 8.65 2.26; C 6.85 3.92 2.26"}}, {"copies": 6, "per_nm²": 5.8, "each_further_copy_eV": {"rev-vdW-DF2": -2.13, "r²SCAN+rVV10": -2.07, "optB88-vdW": -2.1, "RPBE": -1.43, "range": "0.70 eV, 36% of their mean size (0.06 eV without RPBE)", "signs": "agree"}, "mean_of_all_copies_eV": {"rev-vdW-DF2": -2.18, "r²SCAN+rVV10": -2.12, "optB88-vdW": -2.16, "RPBE": -1.59}, "in_rev-vdW-DF2": {"copies_by_their_bonds": {"C to 1 Ir": 6}, "bonds_to_the_slab_Å": {"C–Ir": "2.12"}, "to_the_nearest_other_copy_Å": "3.23 to 3.24", "mean_bader_charge_e": -0.13, "work_function_eV": 4.97, "largest_move_of_a_slab_atom_Å": 0.13, "the_last_copy's_wavenumbers_cm-1": "115 163 181 477 735 748 1171 1385 1391 2930 3009 3025", "structure_Å": "C 1.67 8.65 2.23; C -1.49 4.17 2.24; C 3.98 3.68 2.23; C -1.57 8.66 2.23; C 0.14 1.37 2.23; C 5.59 6.49 2.23"}}, {"copies": 8, "per_nm²": 7.8, "each_further_copy_eV": {"rev-vdW-DF2": -1.99, "r²SCAN+rVV10": -1.96, "optB88-vdW": -1.94, "RPBE": -1.15, "range": "0.84 eV, 48% of their mean size (0.05 eV without RPBE)", "signs": "agree"}, "mean_of_all_copies_eV": {"rev-vdW-DF2": -2.13, "r²SCAN+rVV10": -2.08, "optB88-vdW": -2.11, "RPBE": -1.48}, "in_rev-vdW-DF2": {"copies_by_their_bonds": {"C to 1 Ir": 8}, "bonds_to_the_slab_Å": {"C–Ir": "2.12"}, "to_the_nearest_other_copy_Å": "3.16", "mean_bader_charge_e": -0.14, "work_function_eV": 4.86, "largest_move_of_a_slab_atom_Å": 0.11, "the_last_copy's_wavenumbers_cm-1": "184 197 301 474 728 755 1171 1391 1400 2929 3001 3045", "structure_Å": "C 1.76 8.65 2.20; C 5.11 1.56 2.20; C -0.35 6.28 2.20; C -0.35 1.56 2.20; C 5.11 6.28 2.20; C 1.75 3.92 2.20; C 7.21 3.92 2.20; C -3.70 8.65 2.20"}}, {"copies": 9, "per_nm²": 8.7, "each_further_copy_eV": {"rev-vdW-DF2": -1.18, "r²SCAN+rVV10": -1.2, "optB88-vdW": -1.06, "RPBE": -0.15, "range": "1.05 eV, 117% of their mean size (0.14 eV without RPBE)", "signs": "agree"}, "mean_of_all_copies_eV": {"rev-vdW-DF2": -2.03, "r²SCAN+rVV10": -1.98, "optB88-vdW": -1.99, "RPBE": -1.33}, "in_rev-vdW-DF2": {"copies_by_their_bonds": {"C to 1 Ir": 9}, "bonds_to_the_slab_Å": {"C–Ir": "2.11 to 2.14"}, "to_the_nearest_other_copy_Å": "3.03 to 3.14", "mean_bader_charge_e": -0.15, "work_function_eV": 4.75, "largest_move_of_a_slab_atom_Å": 0.13, "the_last_copy's_wavenumbers_cm-1": "253 314 464 478 741 744 1165 1412 1431 2966 3039 3088", "structure_Å": "C -1.00 8.08 2.12; C -0.27 1.03 2.16; C 4.73 3.91 2.15; C 1.30 4.08 2.23; C 7.54 1.36 2.12; C 5.99 6.78 2.13; C -1.79 4.32 2.17; C 2.63 6.87 2.17; C 2.93 1.25 2.20"}}, {"copies": 10, "per_nm²": 9.7, "each_further_copy_eV": {"rev-vdW-DF2": -0.93, "r²SCAN+rVV10": -0.89, "optB88-vdW": -0.84, "RPBE": 0.11, "range": "1.04 eV, 150% of their mean size (0.09 eV without RPBE)", "signs": "differ, but only by RPBE's"}, "mean_of_all_copies_eV": {"rev-vdW-DF2": -1.92, "r²SCAN+rVV10": -1.87, "optB88-vdW": -1.87, "RPBE": -1.19}, "in_rev-vdW-DF2": {"copies_by_their_bonds": {"C to 1 Ir": 10}, "bonds_to_the_slab_Å": {"C–Ir": "2.11 to 2.13"}, "to_the_nearest_other_copy_Å": "2.89 to 2.96", "mean_bader_charge_e": -0.14, "work_function_eV": 4.73, "largest_move_of_a_slab_atom_Å": 0.12, "the_last_copy's_wavenumbers_cm-1": "258 346 478 486 728 748 1170 1413 1435 3030 3112 3135", "structure_Å": "C -2.62 5.58 2.11; C 4.64 3.72 2.15; C 8.11 2.29 2.09; C -1.38 8.33 2.18; C 5.72 7.03 2.08; C 1.44 8.98 2.18; C 0.85 4.14 2.16; C 2.73 1.46 2.22; C -0.24 0.84 2.09; C 2.75 6.39 2.22"}}, {"copies": 11, "per_nm²": 10.7, "each_further_copy_eV": {"rev-vdW-DF2": 0.04, "r²SCAN+rVV10": 0.06, "optB88-vdW": 0.25, "RPBE": 1.11, "range": "1.07 eV, 293% of their mean size (0.21 eV without RPBE)", "signs": "agree"}, "mean_of_all_copies_eV": {"rev-vdW-DF2": -1.74, "r²SCAN+rVV10": -1.69, "optB88-vdW": -1.68, "RPBE": -0.98}, "in_rev-vdW-DF2": {"copies_by_their_bonds": {"C to 1 Ir": 10, "C to 3 Ir": 1}, "bonds_to_the_slab_Å": {"C–Ir": "2.10 to 2.26"}, "to_the_nearest_other_copy_Å": "2.81 to 2.93", "mean_bader_charge_e": -0.15, "work_function_eV": 4.63, "largest_move_of_a_slab_atom_Å": 0.13, "the_last_copy_is_bonded": "C to 1 Ir", "the_last_copy's_wavenumbers_cm-1": "344 370 437 467 719 735 1199 1425 1437 3014 3078 3142", "structure_Å": "C -0.23 6.49 2.19; C 6.84 2.36 1.54; C 3.04 6.40 2.19; C 5.98 5.98 2.12; C -1.87 4.17 2.18; C 4.16 3.36 2.18; C -4.07 8.66 2.22; C 1.33 3.62 2.19; C 4.13 -0.21 2.13; C 10.41 1.28 2.13; C 1.86 8.98 2.18"}}, {"copies": 12, "per_nm²": 11.6, "each_further_copy_eV": {"rev-vdW-DF2": 0.64, "r²SCAN+rVV10": 0.64, "optB88-vdW": 0.79, "RPBE": 1.71, "range": "1.07 eV, 113% of their mean size (0.15 eV without RPBE)", "signs": "agree"}, "mean_of_all_copies_eV": {"rev-vdW-DF2": -1.54, "r²SCAN+rVV10": -1.5, "optB88-vdW": -1.48, "RPBE": -0.76}, "in_rev-vdW-DF2": {"copies_by_their_bonds": {"C to 1 Ir": 11, "C to 3 Ir; H to 1 Ir": 1}, "bonds_to_the_slab_Å": {"C–Ir": "2.09 to 2.40", "H–Ir": "1.89"}, "to_the_nearest_other_copy_Å": "2.75 to 2.86", "mean_bader_charge_e": -0.15, "work_function_eV": 4.57, "largest_move_of_a_slab_atom_Å": 0.14, "the_last_copy_is_bonded": "C to 1 Ir", "the_last_copy's_wavenumbers_cm-1": "367 407 440 565 732 745 1184 1455 1473 3001 3092 3154", "structure_Å": "C 0.04 6.64 2.17; C 6.83 3.11 2.06; C 2.75 6.14 2.18; C 5.46 6.64 2.18; C -1.35 3.72 2.22; C 4.12 3.61 2.20; C -4.24 9.20 2.19; C 1.36 3.12 2.07; C -2.71 6.23 2.19; C 4.04 0.20 1.96; C 9.42 0.76 1.54; C 1.45 9.16 2.21"}}, {"copies": 13, "per_nm²": 12.6, "mean_of_all_copies_eV": {"rev-vdW-DF2": -1.28, "r²SCAN+rVV10": -1.23, "optB88-vdW": -1.23, "RPBE": -0.52}, "in_rev-vdW-DF2": {"copies_by_their_bonds": {"C to 1 Ir": 10, "C to 2 Ir; H to 1 Ir": 3}, "bonds_to_the_slab_Å": {"C–Ir": "2.07 to 2.44", "H–Ir": "1.73 to 1.87"}, "to_the_nearest_other_copy_Å": "2.45 to 3.01", "mean_bader_charge_e": -0.15, "work_function_eV": 4.28, "largest_move_of_a_slab_atom_Å": 1.48, "the_last_copy_is_bonded": "C to 1 Ir", "the_last_copy's_wavenumbers_cm-1": "283 308 400 557 830 884 1246 1433 1445 2939 3007 3154", "structure_Å": "C 1.96 3.75 2.18; C -1.40 7.50 3.30; C 7.85 2.10 2.11; C 7.06 5.87 1.79; C 3.57 8.65 2.19; C 5.03 3.18 1.78; C 1.19 -0.92 2.17; C 1.20 6.46 1.83; C -0.08 1.72 2.18; C 4.72 5.95 2.50; C -1.26 4.54 2.12; C 3.21 0.95 2.02; C 5.82 -0.22 2.87"}}, {"copies": 14, "per_nm²": 13.6, "mean_of_all_copies_eV": {"rev-vdW-DF2": -0.93, "r²SCAN+rVV10": -0.86, "optB88-vdW": -0.86, "RPBE": -0.14}, "in_rev-vdW-DF2": {"copies_by_their_bonds": {"C to 1 Ir": 10, "C to 2 Ir; H to 1 Ir": 3, "C to 3 Ir; H to 1 Ir (×2)": 1}, "bonds_to_the_slab_Å": {"C–Ir": "2.04 to 2.44", "H–Ir": "1.71 to 1.92"}, "to_the_nearest_other_copy_Å": "2.29 to 2.80", "mean_bader_charge_e": -0.14, "work_function_eV": 4.06, "largest_move_of_a_slab_atom_Å": 0.79, "the_last_copy_is_bonded": "C to 1 Ir", "the_last_copy's_wavenumbers_cm-1": "456 477 533 565 618 704 1134 1441 1491 3301 3387 3449", "structure_Å": "C 0.18 6.64 2.28; C 2.31 5.02 1.64; C -2.75 6.61 2.27; C 8.14 0.95 2.29; C 2.75 2.38 2.51; C -0.44 9.37 1.92; C 2.80 7.73 1.52; C 2.13 0.12 1.80; C 4.85 5.46 2.63; C 5.42 7.68 2.53; C 5.48 2.06 2.88; C -0.96 4.00 2.16; C -0.15 1.51 2.15; C 7.24 3.97 2.15"}}], "denser_layers": "The search stopped once further copies bound over 3.5 eV more weakly than a lone one on PET-MAD. Beyond 11 in the cell further copies are unbound against CH3(g) in every method, so those rows are forced packings. A real layer may saturate well before that, or take up more by rebuilding the face further.", "lower_structures": ["In rev-vdW-DF2, with 14 in the cell, a start in which a copy broke up ended 8.32 eV a cell lower, so that layer is at best metastable."], "whether_the_methods_agree_on_further_copies": {"margin_eV": 0.05, "on_each_member's_sign": {"agree": 6, "disagree": 1, "too_close_to_tell": 1}, "on_each_pair's_order": {"agree": 27, "disagree": 0, "too_close_to_tell": 1}}, "doubts": ["Some of these results are doubtful; see the notes after them."], "notes_on_the_results": {"doubts": ["With 13 in the cell, atoms of the slab move by up to 1.5 Å, which the listed structures don't show. So those energies include a lifting of atoms or a rebuilding of the face, which wasn't searched for itself. They can lie several eV a cell above the lowest, so no further copy's energy is listed between such a row and the next."]}, "run_times": ["a search for a fragment's layers with the learned potential PET-MAD (152 atoms): 4,405 s on 16 vCPUs (AMD EPYC).", "anneals by molecular dynamics, and relaxations with a learned potential, and not DFT, 10 runs (100 to 152 atoms): 98 to 136 s each on one shared H100.", "relaxations with a learned potential, and not DFT, 10 runs (100 to 152 atoms): 1 to 4 s each on one shared H100.", "rev-vdW-DF2 relaxation of a slab in our DFT code, 39 runs (96 to 152 atoms): 54 to 493 s each on 16 vCPUs (AMD EPYC).", "rev-vdW-DF2 single point on a slab in our DFT code, with a search for lower electronic states, 12 runs (96 to 152 atoms): 30 to 686 s each on 16 vCPUs (AMD EPYC).", "r²SCAN+rVV10 single point on a slab in our DFT code, with a search for lower electronic states, 11 runs (96 to 152 atoms): 206 to 296 s each on 16 vCPUs (AMD EPYC).", "optB88-vdW single point on a slab in our DFT code, with a search for lower electronic states, 11 runs (96 to 152 atoms): 52 to 95 s each on 16 vCPUs (AMD EPYC).", "RPBE single point on a slab in our DFT code, with a search for lower electronic states, 11 runs (96 to 152 atoms): 39 to 68 s each on 16 vCPUs (AMD EPYC).", "rev-vdW-DF2 force constants of an adsorbate by finite differences in our DFT code, 10 runs (100 to 152 atoms): 421 to 760 s each on 16 vCPUs (AMD EPYC)."]}